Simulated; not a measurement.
{"fragment": "CH3", "formula": "CH3", "face": "Ni₂Al₃(10-11)", "about": "Part of a network of reactions for the thermal atomic layer deposition of Ni2Al3 on itself. The slab was cut from the crystal at rev-vdW-DF2's lattice (a = 4.023, c = 4.895 Å), and is 8.5 Å thick, with its lowest 56% of atoms held and Al outermost. In rev-vdW-DF2 it had the lowest surface energy of 27 endings of 9 low-index faces that aren't polar, each in its smallest cell, at chemical potentials midway between those of the film's equilibria with its two neighbouring solids. In rev-vdW-DF2's tests of this slab with Cl, CO and an adatom, a finer k-mesh than the energies' moved an energy of adsorption by up to 0.01 eV (0.9%), a wider cell (where the site was the same) by 0.01 eV (0.9%), and more held layers by 0.04 eV (2.9%), where the percentages are of those energies' mean size.", "method": "Plane-wave PAW DFT. rev-vdW-DF2 made the structures and vibrations, from starts that learned potentials proposed, and r²SCAN+rVV10, optB88-vdW and RPBE are single points on those structures. optB88-vdW is close kin to rev-vdW-DF2, so their agreement shows little, and RPBE has no dispersion, so it binds large fragments too weakly. A star marks what is adsorbed. Each fragment is alone in its cell on a clean face, where a film that grows is crowded and rough. Energies are electronic, with no zero-point energy unless they say so. The slab is Al60Ni30, with its lowest 50 atoms held, in a cell of 1.21 nm² by 25 Å, with a dipole correction. Its k-mesh is 2×2 shifted for structures and 3×3 for energies, which are extrapolated from a Gaussian smearing of 0.2 eV. Each energy had a search for lower electronic states. rev-vdW-DF2's also tested for a magnet, and the other methods have spin only where it found one. Free molecules and solids were relaxed in rev-vdW-DF2 too, in cells and meshes of their own, and each method has one cutoff for them and the slab. Atoms count as bonded within 1.22 times the sum of their covalent radii plus 0.1 Å, and hollows of different stacking aren't told apart. Wavenumbers are with the slab held still, so by the reduced mass the stretch of a bond to one of its atoms is too low, by up to about half where that atom is much the lighter.", "search": "The learned potential PET-MAD relaxed 32 starts, which were made by docking it at random sites. It then tried 16 changes to the lowest. Another learned potential relaxed 96 more starts. DFT relaxed 2 of the proposed structures.", "known_errors": ["Against 9 binding energies of H, O and small molecules on Ru, Rh and Ir, derived from measurements, the mean absolute error was 0.33 eV (29% of the mean size) in rev-vdW-DF2, 0.49 (43%) in r²SCAN+rVV10, 0.33 (29%) in optB88-vdW and 0.29 (25%) in RPBE. In rev-vdW-DF2, all of them were too strong. RPBE's error is mostly that of NH₃ and two alkanes, which it binds too weakly or not at all. In rev-vdW-DF2, 7 differences between them of over 0.2 eV (0.61 on average) were 25% off, and 100% had the right sign. So rev-vdW-DF2 missed our pass mark (0.2 eV and 25%, with differences under 50% off and 85% right in sign). Trends between faces are barely tested. No measured case had a halogen, a precursor or a large ligand, or was on Mo or a compound.", "A random 75 early fragments were searched again, about three times as hard and from another seed. In rev-vdW-DF2 that found a state over 0.1 eV lower (3% of a mean formation energy) in 6 of them, by at most 0.8 eV. The larger ones among them had had about 50 to 65 starts on PET-MAD, where later ones have 112."], "adsorption_energy_eV": {"reaction": "CH3(g) → CH3*", "unpaired_electrons_in_the_gas": 1, "rev-vdW-DF2": -2.63, "r²SCAN+rVV10": -2.53, "optB88-vdW": -2.64, "RPBE": -2.27, "range": "0.37 eV, 15% of their mean size (0.11 eV without RPBE)", "signs": "agree"}, "formation_energy_eV": {"reaction": "CH4(g) → CH3* + 0.5 H2(g)", "rev-vdW-DF2": -0.17, "r²SCAN+rVV10": -0.19, "optB88-vdW": -0.23, "RPBE": 0.11, "range": "0.34 eV, 194% of their mean size (0.06 eV without RPBE)", "signs": "differ, but only by RPBE's"}, "desorption": {"about": "Whole, by detailed balance with an ideal gas, assuming that every collision sticks with no barrier, on 15 sites a nm². It may react sooner. The adsorbate's atoms vibrate harmonically on a rigid slab, with imaginary modes and those under 50 cm⁻¹ raised to that, which understates the entropy of what is loosely bound.", "°C": [200, 300, 400], "rev-vdW-DF2_zero_point_change_on_adsorbing_eV": 0.13, "free_energy_of_adsorption_at_10_Pa_eV": {"rev-vdW-DF2": [-1.46, -1.23, -1.01], "r²SCAN+rVV10": [-1.36, -1.14, -0.91], "optB88-vdW": [-1.47, -1.24, -1.02], "RPBE": [-1.09, -0.87, -0.64]}, "log10_rate_constant_per_s": {"rev-vdW-DF2": [-11.2, -6.6, -3.3], "r²SCAN+rVV10": [-10.2, -5.7, -2.6], "optB88-vdW": [-11.3, -6.7, -3.4], "RPBE": [-7.3, -3.3, -0.6], "range": [4.0, 3.4, 2.8], "range_without_RPBE": [1.1, 1.0, 0.8]}}, "in_rev-vdW-DF2": {"bonded": "C to 1 Al", "bonds_to_the_slab_Å": {"C1–Al(s)": [2.0]}, "own_bonds_Å": {"C1–H2": 1.1, "C1–H3": 1.1, "C1–H4": 1.1}, "bader_charge_e": -0.74, "bader_charges_e": {"C1": -0.69, "H2": -0.02, "H3": -0.01, "H4": -0.02}, "work_function_eV": {"clean": 3.87, "with_it": 3.98}, "largest_move_of_a_slab_atom_Å": 0.38, "wavenumbers_cm-1": "77 99 110 464 616 628 1161 1381 1396 2904 2972 2997", "structure_Å": "C1 0.00 0.00 2.28; H2 -1.05 -0.06 2.61; H3 0.47 0.85 2.81; H4 0.51 -0.92 2.62; Al(s) 0.11 0.19 0.29"}, "run_times": ["a search for a fragment's poses with the learned potential PET-MAD (94 atoms): 131 s on 16 vCPUs (Intel Xeon).", "relaxations with a learned potential, and not DFT (94 atoms): 12 s on one shared H100.", "rev-vdW-DF2 relaxation of a slab, 3 runs (90 to 94 atoms): 31 to 251 s each on 16 vCPUs (AMD EPYC, Intel Xeon).", "rev-vdW-DF2 single point on a slab, with a search for lower electronic states, 3 runs (90 to 94 atoms): 43 to 650 s each on 16 vCPUs (AMD EPYC, Intel Xeon).", "r²SCAN+rVV10 single point on a slab, with a search for lower electronic states, 2 runs (90 to 94 atoms): 135 to 196 s each on 16 vCPUs (AMD EPYC).", "optB88-vdW single point on a slab, with a search for lower electronic states, 2 runs (90 to 94 atoms): 32 to 67 s each on 16 vCPUs (AMD EPYC, Intel Xeon).", "RPBE single point on a slab, with a search for lower electronic states, 2 runs (90 to 94 atoms): 42 to 44 s each on 16 vCPUs (AMD EPYC).", "rev-vdW-DF2 force constants of an adsorbate by finite differences in the DFT code (94 atoms): 429 s on 16 vCPUs (AMD EPYC)."]}